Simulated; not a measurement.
{"formula": "Sc3Mg2Ni2", "space_group": "Cmmm", "property": "magnetic ground state among collinear orders", "method": {"name": "r²SCAN", "program": "dft", "known_error": "On metals with no moment on V to Ni or in an f shell in our tests, it told rightly whether a magnet has a net moment or is an antiferromagnet in 4 of 7, gave moments to 7 of 18 that have no magnetic order, and made weak magnets' moments several times too large. Its competing phases and elements may have used any of our builds. Put on one zero, their energies agreed within 0.13 meV per atom in nine of ten, but about one magnetic run in fifty ended in another state."}, "notes": ["The moments are spins alone, and a site's is that within a sphere whose radius is about 0.4 of its atom's shortest bond.", "A label such as Sc1 counts that element's sites, in the structure's order.", "r²SCAN can give a metal moments that are too large, or that the real one lacks, and can choose the wrong order."], "caution": "Some of these results are doubtful; see the notes after them.", "structure": {"cell": {"a": 3.661, "b": 21.687, "c": 3.43}, "sites": [["Sc", "2a", 0, 0, 0], ["Sc", "4i", 0, 0.1801, 0], ["Mg", "4j", 0, 0.4115, 0.5], ["Ni", "4j", 0, 0.2838, 0.5]], "relaxed_in": "r²SCAN", "starting_structure": "a calculated one from the Alexandria database"}, "values": {"magnetic_order": "antiferromagnetic", "kind_of_order_is_decided_in_this_method": false, "net_moment_μB_per_formula_unit": 0.0, "site_moments_μB": {"Sc1": [0.29, -0.29]}, "list_of_orders": [{"order": "the ground state's order (spins opposed in none of the Sc1–Sc1 pairs at 3.65 Å and all at 11.01 Å)", "energy_meV_per_magnetic_atom": -0.9}, {"order": "spins opposed in none of the Sc1–Sc1 pairs at 3.65 Å and half at 11.01 Å", "energy_meV_per_magnetic_atom": -0.7}, {"order": "parallel spins", "energy_meV_per_magnetic_atom": 0}, {"order": "no moments", "energy_meV_per_magnetic_atom": 25}]}, "ground_state": {"method": "r²SCAN", "program": "dft", "energy_above_hull_meV_per_atom": 44}, "notes_on_the_results": {"notes": ["By their coarse meshes of k-points, the list's energies can be several meV off.", "The magnetic order is undecided, since the lowest states are too close to rank with confidence. One of them has a net moment of 0.6 μB per formula unit, and the values are for another. Spins are parallel out to 10.92 Å, and opposed in 2/3 of the Sc1–Sc1 pairs at 10.99 Å and in 2/3 at 11.51 Å. The spins form alternating (010) layers, 10.8 Å apart.", "This is the lowest state found from nine collinear starts. The list's distances and energies, per magnetic atom, are from rougher runs with fewer k-points, on the structure relaxed from parallel spins. With the two compared states relaxed and with the full k-points, this state lies 2.4 meV per magnetic atom below parallel spins. The list leaves out further states, from +26 up. The atoms that count as magnetic here are 1/3 of the Sc."]}}